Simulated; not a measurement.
{"formula": "PbGaF5", "space_group": "I4/m", "property": "Bader charges", "method": {"name": "r²SCAN, with Bader's analysis of the density", "program": "our DFT code", "known_error": "In our tests on over 100 crystals, our DFT code's and VASP's mean charges of an element differed by 0.01 e in the median, and by about 0.3 e at most, in perchlorates, where our DFT code's match a calculation with all the electrons."}, "notes": ["A Bader charge is not an oxidation state: in a salt it's usually smaller, and in an alloy it also counts how the atoms share the space.", "Our own script averages the atoms' charges, and gives any maximum of the density on a bond between two like atoms of a non-metal or metalloid to those atoms.", "The values leave out spin–orbit coupling.", "The remaining notes are on the crystal's structure and ground state.", "Without spin–orbit coupling, the gap in r²SCAN of a halide of Tl or Pb is typically about 10% too narrow.", "With spin–orbit coupling a gap in r²SCAN is usually too narrow, so it needn't be nearer the real one than the gap without."], "caution": "The crystal's structure or ground state is in some doubt; see the notes after the results.", "values": {"mean_charges_e": {"Pb": 1.67, "Ga": 2.21, "F": -0.78}, "mean_basin_volumes_Å3": {"Pb": 21.2, "Ga": 6.4, "F": 13.9}}, "structure": {"cell": {"a": 14.483, "c": 7.401}, "sites": [["Pb", "8h", 0.0485, 0.2249, 0], ["Pb", "8h", 0.2598, 0.429, 0], ["Ga", "4c", 0, 0.5, 0], ["Ga", "4e", 0, 0, 0.2518], ["Ga", "8h", 0.1839, 0.6658, 0], ["F", "2a", 0, 0, 0], ["F", "2b", 0, 0, 0.5], ["F", "4d", 0, 0.5, 0.25], ["F", "8h", 0.0633, 0.3852, 0], ["F", "8h", 0.12, 0.5471, 0], ["F", "8h", 0.2278, 0.2583, 0], ["F", "16i", 0.0451, 0.8787, 0.2465], ["F", "16i", 0.0974, 0.7078, 0.1729], ["F", "16i", 0.1063, 0.2423, 0.3249]], "relaxed_in": "r²SCAN", "starting_structure": "a calculated one from the Materials Cloud three-dimensional crystals database, as copied in the data set Massive Atomic Diversity"}, "ground_state": {"method": "r²SCAN", "program": "our DFT code", "energy_above_hull_meV_per_atom": 11, "magnetic_order": "none"}, "notes_on_the_results": {"notes": ["The remaining notes are on the crystal's structure and ground state.", "The crystal lies 11 meV per atom above another structure of this formula, one built by analogy with a form of BaGaF₅, in space group P2_12_12_1.", "The ground state's band edges weren't searched for again with spin–orbit coupling, so its gap with that may be too wide."]}, "run_times": {"this_property": ["Our DFT code, r²SCAN single point with Bader charges (56 atoms, 48 k-points): 26 s on 16 vCPUs (AMD EPYC)."]}}